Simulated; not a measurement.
{"formula": "AgCuSe", "space_group": "Pnma", "property": "electric field gradients and quadrupole couplings", "method": {"name": "r²SCAN", "program": "dft", "known_error": "In our tests on 74 crystals, 83 quadrupole couplings of various elements lay typically 10% from the measured ones, and within 25% four times in five, though small ones can be far off."}, "notes": ["The gradients are for atoms at rest. Vzz is the tensor's principal value of largest size. A coupling is the size of eQVzz/h, for the isotope's tabulated quadrupole moment Q (Stone, IAEA, INDC(NDS)-0833, 2021).", "The remaining notes are on the crystal's structure and ground state.", "r²SCAN puts Cu's and Ag's filled d levels too high, so such a compound's gap is typically 0.6 to 1.1 eV too narrow, and can close."], "structure": {"cell": {"a": 7.992, "b": 4.133, "c": 6.978}, "sites": [["Ag", "4c", 0.0276, 0.25, 0.1499], ["Cu", "4c", 0.2319, 0.25, 0.8129], ["Se", "4c", 0.2146, 0.25, 0.4663]], "relaxed_in": "r²SCAN", "starting_structure": "a calculated one from the Open Quantum Materials Database"}, "values": {"sites": {"Ag": {"Vzz_1e21_V_per_m2": -8.34, "asymmetry": 0.47}, "Cu": {"Vzz_1e21_V_per_m2": 8.71, "asymmetry": 0.08, "Vzz_axis": "at 85° to its shortest bond (to Se)", "isotope": "63Cu", "quadrupole_coupling_size_MHz": 46.3, "highest_NQR_line_MHz": 23.2}, "Se": {"Vzz_1e21_V_per_m2": 7.37, "asymmetry": 0.77}}}, "ground_state": {"method": "r²SCAN", "program": "dft", "energy_above_hull_meV_per_atom": 27, "magnetic_order": "none"}, "notes_on_the_results": {"notes": ["Among the atoms of Cu, Vzz lies along 2 different directions.", "By Löwdin's projections, Cu's d orbitals hold 9.82 electrons, and dxy + dx²−y² − (dxz + dyz)/2 − dz² is 0.00, with z along the axis of Vzz. These counts move charge from anions to cations, so they compare only between sites with like neighbours, and to about 0.03 electron. A positive imbalance makes Vzz more positive, but uneven p orbitals, which aren't counted, often outweigh it.", "The remaining notes are on the crystal's structure and ground state.", "Another structure of this formula, one from Alexandria in space group C2/m, lies 19 meV per atom below the crystal."]}, "run_times": {"this_property": ["r²SCAN single point with electric field gradients (12 atoms, 168 k-points): 21 s on 4 vCPUs (Intel Xeon).", "r²SCAN single point (12 atoms, 168 k-points): 39 s on 4 vCPUs (Intel Xeon).", "Together these used 4.0 vCPU-minutes."]}}